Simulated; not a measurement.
{"formula": "C15H10Cl2N4O2", "space_group": "P-1", "property": "orbital make-up of the electronic states", "method": {"name": "r²SCAN+rVV10, with Löwdin's projections of the states", "program": "our DFT code", "known_error": "In our tests on 61 crystals, our DFT code and VASP agreed within 0.05 eV on a centre and 1 point on a share nine times in ten, but another choice of orbitals often changes a share by 10 to 60% of itself, and typically moves a centre by 0.1 eV, or by 0.3 for an early metal's d and 0.7 for a metal's p."}, "notes": ["Our DFT code projects the states on free atoms' orbitals, made orthogonal by Löwdin's method, and our own script averages over energy, so counts and shares are approximate.", "A shell's centre is the mean energy of the middle 80% of its filled states, over all its element's atoms, and its marks are the means around their 10% and 90% points. Its count includes its share of the bonds, so a formally empty shell has one too.", "What a shell has below the lowest energy that is counted, as in the 2s bands of N, O and F, is left out, so its count can be short.", "Energies are from the valence-band top, and states are counted down to −12 eV. A shell may have gaps between its marks, so its centre is a mean and needn't be a level. Weight in a distant band can pull a mark far out, and the centre too.", "The shares of the highest filled and the lowest empty state are means over any states that are degenerate with them. Those within 0.3 eV can differ, since a flatter band nearby can outweigh that state.", "The rest of the states lies in shells that aren't named, such as most elements' outer s, or in no orbital, as between the atoms.", "The remaining notes are on the crystal's structure and ground state.", "In a crystal of molecules, the gap in r²SCAN+rVV10 was typically 35 to 45% narrower than by G₀W₀ in our tests."], "structure": {"cell": {"a": 6.793, "b": 7.708, "c": 14.227, "alpha": 101.37, "beta": 101.31, "gamma": 91.09}, "sites": [["C", "2i", 0.042, 0.1622, 0.1164], ["C", "2i", 0.1773, 0.1986, 0.2067], ["C", "2i", 0.1901, 0.2236, 0.3782], ["C", "2i", 0.2107, 0.4065, 0.4056], ["C", "2i", 0.2159, 0.1144, 0.4459], ["C", "2i", 0.2578, 0.4856, 0.505], ["C", "2i", 0.262, 0.1965, 0.544], ["C", "2i", 0.2665, 0.2963, 0.0495], ["C", "2i", 0.2751, 0.683, 0.5362], ["C", "2i", 0.2827, 0.3794, 0.5745], ["C", "2i", 0.3008, 0.7711, 0.209], ["C", "2i", 0.3477, 0.0622, 0.7753], ["C", "2i", 0.352, 0.822, 0.128], ["C", "2i", 0.3987, 0.325, 0.1397], ["C", "2i", 0.4019, 0.1219, 0.6966], ["H", "2i", 0.1021, 0.9089, 0.8925], ["H", "2i", 0.1278, 0.7372, 0.5198], ["H", "2i", 0.189, 0.4886, 0.3512], ["H", "2i", 0.1968, 0.9717, 0.4229], ["H", "2i", 0.2031, -0.0083, 0.7652], ["H", "2i", 0.2489, 0.7957, 0.0576], ["H", "2i", 0.3049, 0.3383, 0.9868], ["H", "2i", 0.3176, 0.4402, 0.6516], ["H", "2i", 0.3355, 0.724, 0.6145], ["H", "2i", 0.3732, 0.7413, 0.4969], ["O", "2i", 0.1226, 0.1378, 0.2811], ["O", "2i", 0.2682, 0.0866, 0.6109], ["N", "2i", 0.0878, 0.2129, 0.0393], ["N", "2i", 0.3567, 0.2795, 0.2183], ["N", "2i", 0.4208, 0.7963, 0.2959], ["N", "2i", 0.4701, 0.0923, 0.8623], ["Cl", "2i", 0.0629, 0.6709, 0.1978], ["Cl", "2i", 0.3625, 0.5769, 0.85]], "relaxed_in": "r²SCAN+rVV10", "starting_structure": "a measured one from the Crystallography Open Database"}, "values": {"filled_shells": {"C 2p": {"electrons_per_atom": 2.5, "centre_eV": -5.11, "lower_mark_eV": -9.3, "upper_mark_eV": -0.8}, "H 1s": {"electrons_per_atom": 0.7, "centre_eV": -5.55, "lower_mark_eV": -8.6, "upper_mark_eV": -2.8}, "O 2p": {"electrons_per_atom": 4.1, "centre_eV": -5.12, "lower_mark_eV": -9.1, "upper_mark_eV": -1.4}, "N 2p": {"electrons_per_atom": 3.5, "centre_eV": -4.23, "lower_mark_eV": -10.0, "upper_mark_eV": -1.1}, "Cl 3p": {"electrons_per_atom": 5.1, "centre_eV": -3.61, "lower_mark_eV": -6.8, "upper_mark_eV": -1.9}}, "shares_within_0.3_eV_of_the_valence_band_top_percent": {"C 2p": 78, "O 2p": 15, "N 2p": 4, "H 1s": 1, "Cl 3p": 1, "the rest": 2}, "shares_within_0.3_eV_of_the_conduction_band_bottom_percent": {"N 2p": 51, "C 2p": 41, "Cl 3p": 2, "O 2p": 1, "the rest": 5}, "shares_of_the_highest_filled_state_percent": {"C 2p": 74, "O 2p": 18, "N 2p": 4, "Cl 3p": 2, "the rest": 2}, "shares_of_the_lowest_empty_state_percent": {"N 2p": 51, "C 2p": 41, "Cl 3p": 2, "O 2p": 1, "the rest": 5}}, "ground_state": {"method": "r²SCAN+rVV10", "program": "our DFT code", "energy_above_hull_meV_per_atom": 355, "magnetic_order": "none"}, "notes_on_the_results": {"notes": ["The remaining notes are on the crystal's structure and ground state.", "Its volume ends 5% smaller than in the measured structure from which it began. The calculation leaves out thermal and zero-point expansion."]}, "run_times": {"this_property": ["Our DFT code, r²SCAN+rVV10 single point with density of states (66 atoms, 48 k-points, 288-point k-mesh for the density of states): 4.5 min on 16 vCPUs (Intel Xeon)."]}}